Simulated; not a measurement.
{"formula": "Y5MgAl4", "space_group": "P4/mmm", "property": "plasma frequency and Fermi velocity", "method": {"name": "r²SCAN", "program": "The DFT code and BoltzTraP2 26.3.1", "known_error": "In our tests on 28 metals, its plasma frequencies missed the measured ones by 13% in the median and were mostly too high, most of all in the magnets Fe and FeSn, at 1.7 and 2.6 times the measured."}, "notes": ["BoltzTraP2 interpolated the bands from 3731 irreducible k-points. The sums over the Fermi surface are at 300 K, without spin–orbit coupling. The plasma frequency is Drude's, unscreened. All electrons are taken to have one mean free path λ, which isn't calculated. Correlations that make electrons heavier are left out."], "structure": {"cell": {"a": 3.642, "c": 18.218}, "sites": [["Y", "1a", 0, 0, 0], ["Y", "2g", 0, 0, 0.1951], ["Y", "2g", 0, 0, 0.3912], ["Mg", "1d", 0.5, 0.5, 0.5], ["Al", "2h", 0.5, 0.5, 0.0974], ["Al", "2h", 0.5, 0.5, 0.2949]], "relaxed_in": "r²SCAN", "starting_structure": "a calculated one from the Alexandria database"}, "values": {"plasma_frequency_eV": 2.94, "rms_fermi_velocity_1e5_m_per_s": 4.3, "resistivity_times_mean_free_path_1e-16_ohm_m2": 26.2, "lowest_plasma_frequency_eV": 2.04, "highest_plasma_frequency_eV": 3.29, "resistivity_times_mean_free_path_along_best_axis_1e-16_ohm_m2": 20.5, "resistivity_times_mean_free_path_along_worst_axis_1e-16_ohm_m2": 60.4}, "ground_state": {"method": "r²SCAN", "program": "dft", "energy_above_hull_meV_per_atom": 33, "magnetic_order": "none"}, "notes_on_the_results": {"notes": ["The plasma frequency is 3.29 eV in the ab plane and 2.04 along c, with a root mean square of 2.94. On their own k-mesh, these sums have 0.43 states per eV and atom at the Fermi level.", "The resistivity times λ is 20.5 × 10⁻¹⁶ Ω m² in the ab plane and 60.4 along c, with a harmonic mean of 26.2."]}, "run_times": {"this_property": ["r²SCAN single point with band energies (10 atoms, 256 k-points, bands at 45 k-points): 16 s on 4 vCPUs (AMD EPYC).", "r²SCAN single point with band energies, 11 runs (10 atoms, 256 k-points): from 7 s (bands at 108 k-points) to 38 s (bands at 1,866 k-points) on 16 vCPUs (AMD EPYC), summing to 3.0 min.", "BoltzTraP2, band interpolation and Boltzmann transport, 5 runs (10 atoms): from 4 s (7 bands, 108 irreducible k-points) to 16 s (8 bands, 1,368 irreducible k-points) on 4 vCPUs (Intel Xeon), summing to 35 s.", "BoltzTraP2, band interpolation and Boltzmann transport (10 atoms, 8 bands, 3,731 irreducible k-points): 70 s on 32 vCPUs (AMD EPYC).", "Together these used 89 vCPU-minutes."]}}